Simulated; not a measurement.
{"formula": "Li2Se2O7", "space_group": "Pnma", "property": "relaxed structure and formation energy", "method": {"name": "r²SCAN", "program": "dft", "known_error": "On oxides and halides in our tests, it missed measured formation enthalpies by 0.07 eV per atom and volumes by 1% on average. Its competing phases and elements may have used any of our builds. Put on one zero, their energies agreed within 0.13 meV per atom in nine of ten, but about one magnetic run in fifty ended in another state."}, "notes": ["A learned potential took the relaxation's first steps, and DFT finished it. No distortion of lower symmetry was looked for, except any that an order of spins or orbitals brings, so the crystal may be unstable against one.", "The hull is built from a list of measured and predicted phases of these elements, in the same method. Most of those were relaxed by a learned potential and then loosely by DFT, which in a few left the potential's cell as it was.", "A label such as Se1 counts that element's sites, in the structure's order.", "The formation energy is relative to bcc Li, trigonal Se and O₂ molecules.", "The gap in r²SCAN is typically 20 to 30% too narrow, by our tests."], "structure": {"cell": {"a": 13.834, "b": 8.413, "c": 5.071}, "sites": [["Li", "8d", 0.1006, 0.0679, 0.0893], ["Se", "4c", 0.2801, 0.25, 0.7596], ["Se", "4c", 0.4965, 0.25, 0.8934], ["O", "4c", 0.0605, 0.25, 0.3393], ["O", "4c", 0.1852, 0.25, 0.9462], ["O", "4c", 0.3761, 0.25, 0.0108], ["O", "8d", 0.0076, 0.0882, 0.7788], ["O", "8d", 0.2054, 0.588, 0.0955]], "relaxed_in": "r²SCAN", "before_relaxation": {"source": "a calculated one from the Materials Project", "space_group": "Pnma", "cell": {"a": 14.15, "b": 8.672, "c": 5.216}, "sites": [["Li", "8d", 0.1016, 0.0669, 0.0912], ["Se", "4c", 0.2814, 0.25, 0.7626], ["Se", "4c", 0.497, 0.25, 0.89], ["O", "4c", 0.0582, 0.25, 0.3414], ["O", "4c", 0.1877, 0.25, 0.9511], ["O", "4c", 0.3771, 0.25, 0.0093], ["O", "8d", 0.008, 0.0904, 0.7807], ["O", "8d", 0.2048, 0.5902, 0.1008]]}}, "values": {"formation_energy_eV_per_atom": -1.177, "energy_above_hull_meV_per_atom": 17, "cohesive_energy_eV_per_atom": 3.73, "band_gap_eV": 3.94, "gap_is_direct": true, "least_direct_gap_eV": 3.94, "density_g_per_cm3": 3.19, "volume_Å3_per_atom": 13.41, "magnetic_order": "none", "dimensions_of_bonding": 3, "is_polar": false, "nearest_neighbours_Å": {"Se–O": 1.61, "Li–O": 1.96}, "neighbours": {"Li": "5 O at 1.96 to 2.10 Å [LiO₅ trigonal bipyramid]", "Se1": "4 O (2 at 1.61, 1 at 1.62 and 1 at 1.84 Å)", "Se2": "4 O (3 at 1.62 and 1 at 1.77 Å) [SeO₄ tetrahedron, angles 103 to 114°]", "O1, O2 and O4": "1 Se at 1.62 Å and 2 Li at 2.04 to 2.10 Å", "O3": "2 Se at 1.77 and 1.84 Å (117° apart)", "O5": "1 Se at 1.61 Å and 1 Li at 1.96 Å"}, "shortest_distances_of_other_pairs_Å": {"Li–Li": 3.06}, "lowest_mixture_of_other_formulas": [{"formula": "Li2SeO4", "space_group": "R-3", "share_of_atoms": 0.636, "formation_energy_eV_per_atom": -1.569, "structure_is_from": "the Materials Project"}, {"formula": "SeO2", "space_group": "P4_2/mbc", "share_of_atoms": 0.273, "formation_energy_eV_per_atom": -0.705, "structure_is_from": "the Materials Project"}, {"formula": "O2", "space_group": "C2/m", "share_of_atoms": 0.091, "formation_energy_eV_per_atom": -0.028, "structure_is_from": "the Materials Project"}], "energy_above_that_mixture_meV_per_atom": 17}, "notes_on_the_results": {"notes": ["Through its 5 O, Li shares edges with 2 Li, and corners with 5 Se. Through its 4 O, Se1 shares corners with 4 Li and 1 Se (Se–O–Se 117°). Through its 4 O, Se2 shares corners with 6 Li and 1 Se (Se–O–Se 117°).", "Learned potentials relaxed some other structures of this formula and put them higher, and DFT didn't calculate them, so one may still be lower. The nearest are in space groups P-1 and C2/c, and are estimated to lie about 20 and 90 meV per atom higher.", "The relaxed crystal is itself among the listed phases, one from the Materials Project, and the Materials Project or the COD lists a sample in its space group.", "No moments survive from a start with parallel spins.", "The band gap is direct, at Γ. The valence bands are as high at a point near k = (0, 0, 0.17), to within 0.01 eV. Here k is in the reciprocal axes of the conventional cell."]}, "run_times": {"relaxation_and_ground_state": ["The learned potential PET-MAD, first guess at the structure, which DFT may not use (44 atoms): 15 s on 4 vCPUs (Intel Xeon).", "r²SCAN single point, 2 runs (44 atoms): 17 s (24 k-points, spin-polarised) and 18 s (72 k-points) on 16 vCPUs (AMD EPYC).", "r²SCAN relaxation (44 atoms, 24 k-points, 8 steps): 20 s on 16 vCPUs (AMD EPYC).", "r²SCAN single point with band energies, 2 runs (44 atoms, 24 k-points): 16 s (bands at 19 k-points) and 31 s (bands at 79 k-points) on 16 vCPUs (AMD EPYC).", "Together these used 28 vCPU-minutes."]}}